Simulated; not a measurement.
{"formula": "Rb3HgNp3S8", "space_group": "C2/m", "property": "magnetic ground state among collinear orders", "method": {"name": "r²SCAN+rVV10", "program": "dft", "known_error": "On compounds of Ce, Yb and the actinides in our tests, it told rightly whether a magnet has a net moment or is an antiferromagnet in 29 of 41, and gave moments to 30 of 43 that have no magnetic order."}, "notes": ["The moments are spins alone, and a site's is that within a sphere whose radius is about 0.4 of its atom's shortest bond.", "A label such as Np1 counts that element's sites, in the structure's order.", "The values with spin–orbit coupling rest on a further run, with no atom moved and the spins started along c. All the others leave it out. A small change in an actinide's spin doesn't show that the coupling matters little.", "A partly filled 5f shell has several states in r²SCAN, and a calculation can end in one that is up to 0.1 eV per atom above the lowest, with another gap and another ranking of the magnetic orders. An order of the 5f electrons can distort a crystal far more here than it really does: in our tests it strained a cubic one by 3.5%.", "The moments on neptunium are the spins alone, without the orbital moment, which opposes the spin and is usually as large or larger. The real moments on neptunium, and their order, may be quite different, or they may vanish.", "r²SCAN+rVV10 can give a metal moments that are too large, or that the real one lacks, and can choose the wrong order."], "caution": "Some of these results are doubtful; see the notes after them.", "structure": {"cell": {"a": 13.564, "b": 8.424, "c": 16.023, "beta": 108.07}, "sites": [["Rb", "2a", 0, 0, 0], ["Rb", "2d", 0, 0.5, 0.5], ["Rb", "4e", 0.25, 0.25, 0], ["Rb", "4f", 0.25, 0.25, 0.5], ["Hg", "4i", 0.2495, 0, 0.2496], ["Np", "4i", 0.2501, 0, 0.7501], ["Np", "8j", 0, 0.2498, 0.2502], ["S", "4i", 0.1153, 0, 0.8479], ["S", "4i", 0.1292, 0, 0.338], ["S", "4i", 0.3709, 0, 0.1622], ["S", "4i", 0.3847, 0, 0.6519], ["S", "8j", 0.1231, 0.2822, 0.1478], ["S", "8j", 0.1236, 0.2176, 0.6482]], "relaxed_in": "r²SCAN+rVV10", "starting_structure": "a calculated one from the Alexandria database"}, "values": {"magnetic_order": "antiferromagnetic", "kind_of_order_is_decided_in_this_method": true, "net_moment_μB_per_formula_unit": 0.0, "site_moments_μB": {"Np1": [2.96, -2.96], "Np2": [3.27, -3.27], "S1": [0.04, -0.04], "S6": [0.07, -0.07], "S3": [0.04, -0.04], "S2": [0.04, -0.04]}, "with_spin_orbit": {"sizes_of_spin_moments_μB": {"Np": {"from": 2.79, "to": 3.11}}}, "without_it_on_the_same_k_points": {"sizes_of_spin_moments_μB": {"Np": {"from": 2.96, "to": 3.27}}}, "list_of_orders": [{"order": "parallel spins", "energy_meV_per_magnetic_atom": 0}, {"order": "spins opposed in none of the Np–Np pairs at 4.03 Å and all at 8.02 Å", "energy_meV_per_magnetic_atom": 0.1}, {"order": "the ground state's order (spins opposed in 1/3 of the Np–Np pairs at 4.03 Å and 5/6 at 8.02 Å)", "energy_meV_per_magnetic_atom": 14.1}, {"order": "spins opposed in 1/3 of the Np–Np pairs at 4.03 Å and 2/3 at 8.02 Å", "energy_meV_per_magnetic_atom": 14.5}]}, "ground_state": {"method": "r²SCAN+rVV10", "program": "dft", "energy_above_hull_meV_per_atom": 58}, "notes_on_the_results": {"notes": ["By their coarse meshes of k-points, the list's energies can be several meV off.", "The crystal's relaxation began in space group R-3m with 15 atoms in the primitive cell, and didn't keep that symmetry.", "Spins are opposed in half of the Np1–Np2 pairs at 3.99 Å and in none of the Np2–Np2 pairs at 4.21 Å.", "This is the lowest state found from six collinear starts. The list's distances and energies, per Np, are from rougher runs with fewer k-points, on the structure to which parallel spins first relaxed. With the two compared states relaxed and with the full k-points, this state lies 14.5 meV per Np below parallel spins. The list leaves out further states, from +30 up.", "This order ends lower than in the list, after a relaxation that strains the crystal by up to 4.3% and shifts atoms by up to 0.34 Å.", "Parallel spins gain 18.9 meV per Np by a distortion that changes the crystal's symmetry, to which an opposed order led, and the comparison allows for that. Much of that gain may come from another filling of the f orbitals, and not from the atoms' moves.", "The ground state's Fermi level lies about 0.1 eV above a gap of about 0.4 eV, with 4 electrons between them for every 60 atoms. r²SCAN puts the filled 5f levels of neptunium too high and the empty ones too low, which can close a gap."]}}